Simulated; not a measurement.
{"formula": "La13Gd3O24", "space_group": "C2", "property": "electric field gradients and quadrupole couplings", "method": {"name": "r²SCAN", "program": "dft", "known_error": "In our tests on 74 crystals, none a known magnet or with a U, 83 quadrupole couplings lay typically 10% from the measured ones, but small ones can be far off, and in four salts with nearly degenerate d orbitals Fe's Mössbauer splittings were mostly 1.6 to 3 times too large."}, "notes": ["The gradients are for atoms at rest. Vzz is the tensor's principal value of largest size. A coupling is the size of eQVzz/h, for the isotope's tabulated quadrupole moment Q (Stone, IAEA, INDC(NDS)-0833, 2021). A site's number counts its element's sites in the structure's order.", "Spin–orbit coupling is left out, which can move the gradients at and beside Gd. In our tests it moved some heavy elements' by next to nothing, and Bi's in Bi₂Se₃ by over half.", "The gradient at Gd1 and Gd2 is less sure than the known error says: in our tests on three metals, Gd's was 0.4 to 1.6 times the measured one.", "The gradients are those of the magnetic state, whose order, uneven filling of the orbitals or slight distortion can give a site a gradient or an asymmetry that the structure's symmetry forbids. Where it makes a site's atoms differ, the largest is given. An NQR line leaves out the hyperfine field of that order, which would split it.", "The remaining notes are on the crystal's structure and ground state.", "The gap in r²SCAN is typically 20 to 30% too narrow, by our tests.", "r²SCAN can choose the wrong magnetic order, or give one to a crystal that really has none."], "caution": "Some of these results are doubtful; see the notes after them.", "structure": {"cell": {"a": 15.914, "b": 11.255, "c": 11.277, "beta": 134.92}, "sites": [["La", "2a", 0, 0, 0], ["La", "2a", 0, 0.4972, 0], ["La", "2b", 0, 0.0515, 0.5], ["La", "4c", 0.0045, 0.7734, 0.7559], ["La", "4c", 0.0058, 0.2796, 0.7512], ["La", "4c", 0.2204, 0.5272, 0.4723], ["La", "4c", 0.2484, 0.2778, 0.7216], ["La", "4c", 0.2492, 0.7745, 0.779], ["Gd", "2b", 0, 0.5575, 0.5], ["Gd", "4c", 0.2199, 0.0256, 0.9707], ["O", "4c", 0.0974, 0.4093, 0.4926], ["O", "4c", 0.1025, 0.6477, 0.2123], ["O", "4c", 0.1031, 0.1473, 0.9883], ["O", "4c", 0.1031, 0.9046, 0.7172], ["O", "4c", 0.1271, 0.1387, 0.4789], ["O", "4c", 0.1279, 0.9152, 0.276], ["O", "4c", 0.1305, 0.6265, 0.7777], ["O", "4c", 0.1327, 0.6741, 0.5146], ["O", "4c", 0.1338, 0.4204, 0.983], ["O", "4c", 0.1382, 0.3761, 0.2618], ["O", "4c", 0.1443, 0.8831, 0.02], ["O", "4c", 0.1459, 0.1674, 0.7699]], "relaxed_in": "r²SCAN", "starting_structure": "a guess, made by putting other elements into another crystal's structure, and relaxing or resizing it with learned potentials"}, "values": {"sites": {"La1": {"Vzz_1e21_V_per_m2": -14.7, "asymmetry": 0.2, "Vzz_axis": "at 44° to its shortest bond (to O)", "isotope": "139La", "quadrupole_coupling_size_MHz": 73.4, "highest_NQR_line_MHz": 15.7}, "La2": {"Vzz_1e21_V_per_m2": -12.7, "asymmetry": 0.24, "Vzz_axis": "at 45° to its shortest bond (to O)", "isotope": "139La", "quadrupole_coupling_size_MHz": 63.0, "highest_NQR_line_MHz": 13.4}, "La3": {"Vzz_1e21_V_per_m2": -14.8, "asymmetry": 0.21, "Vzz_axis": "at 44° to its shortest bond (to O)", "isotope": "139La", "quadrupole_coupling_size_MHz": 73.8, "highest_NQR_line_MHz": 15.7}, "La4": {"Vzz_1e21_V_per_m2": 25.8, "asymmetry": 0.18, "Vzz_axis": "at 66° to its shortest bond (to O)", "isotope": "139La", "quadrupole_coupling_size_MHz": 129, "highest_NQR_line_MHz": 27.5}, "La5": {"Vzz_1e21_V_per_m2": 24.5, "asymmetry": 0.11, "Vzz_axis": "at 62° to its shortest bond (to O)", "isotope": "139La", "quadrupole_coupling_size_MHz": 122, "highest_NQR_line_MHz": 26.1}, "La6": {"Vzz_1e21_V_per_m2": -12.1, "asymmetry": 0.62, "Vzz_axis": "at 42° to its shortest bond (to O)", "isotope": "139La", "quadrupole_coupling_size_MHz": 60.1, "highest_NQR_line_MHz": 12.4}, "La7": {"Vzz_1e21_V_per_m2": -12.1, "asymmetry": 0.45, "Vzz_axis": "at 44° to its shortest bond (to O)", "isotope": "139La", "quadrupole_coupling_size_MHz": 60.4, "highest_NQR_line_MHz": 12.7}, "La8": {"Vzz_1e21_V_per_m2": -12.0, "asymmetry": 0.35, "Vzz_axis": "at 78° to its shortest bond (to O)", "isotope": "139La", "quadrupole_coupling_size_MHz": 59.7, "highest_NQR_line_MHz": 12.6}, "Gd1": {"Vzz_1e21_V_per_m2": -12.9, "asymmetry": 0.31, "isotope": "155Gd", "quadrupole_coupling_size_MHz": 395, "highest_NQR_line_MHz": 201}, "Gd2": {"Vzz_1e21_V_per_m2": -8.58, "asymmetry": 0.2, "isotope": "155Gd", "quadrupole_coupling_size_MHz": 263, "highest_NQR_line_MHz": 133}, "O1": {"Vzz_1e21_V_per_m2": -0.98, "asymmetry": 0.56, "isotope": "17O", "quadrupole_coupling_size_MHz": 0.605, "highest_NQR_line_MHz": 0.172}, "O2": {"Vzz_1e21_V_per_m2": -1.06, "asymmetry": 0.33, "isotope": "17O", "quadrupole_coupling_size_MHz": 0.659, "highest_NQR_line_MHz": 0.194}, "O3": {"Vzz_1e21_V_per_m2": -1.19, "asymmetry": 0.27, "isotope": "17O", "quadrupole_coupling_size_MHz": 0.735, "highest_NQR_line_MHz": 0.217}, "O4": {"Vzz_1e21_V_per_m2": -1.25, "asymmetry": 0.18, "isotope": "17O", "quadrupole_coupling_size_MHz": 0.771, "highest_NQR_line_MHz": 0.23}, "O5": {"Vzz_1e21_V_per_m2": -0.98, "asymmetry": 0.95, "isotope": "17O", "quadrupole_coupling_size_MHz": 0.605, "highest_NQR_line_MHz": 0.161}, "O6": {"Vzz_1e21_V_per_m2": 1.02, "asymmetry": 0.74, "isotope": "17O", "quadrupole_coupling_size_MHz": 0.633, "highest_NQR_line_MHz": 0.175}, "O7": {"Vzz_1e21_V_per_m2": -1.36, "asymmetry": 0.74, "isotope": "17O", "quadrupole_coupling_size_MHz": 0.843, "highest_NQR_line_MHz": 0.233}, "O8": {"Vzz_1e21_V_per_m2": -1.19, "asymmetry": 0.52, "isotope": "17O", "quadrupole_coupling_size_MHz": 0.737, "highest_NQR_line_MHz": 0.211}, "O9": {"Vzz_1e21_V_per_m2": -1.1, "asymmetry": 0.5, "isotope": "17O", "quadrupole_coupling_size_MHz": 0.682, "highest_NQR_line_MHz": 0.196}, "O10": {"Vzz_1e21_V_per_m2": 0.99, "asymmetry": 0.96, "isotope": "17O", "quadrupole_coupling_size_MHz": 0.611, "highest_NQR_line_MHz": 0.163}, "O11": {"Vzz_1e21_V_per_m2": -1.15, "asymmetry": 0.77, "isotope": "17O", "quadrupole_coupling_size_MHz": 0.714, "highest_NQR_line_MHz": 0.196}, "O12": {"Vzz_1e21_V_per_m2": -1.19, "asymmetry": 0.81, "isotope": "17O", "quadrupole_coupling_size_MHz": 0.735, "highest_NQR_line_MHz": 0.2}}}, "ground_state": {"method": "r²SCAN", "program": "dft", "energy_above_hull_meV_per_atom": 10, "magnetic_order": "ferrimagnetic", "kind_of_order_is_decided_in_this_method": false}, "notes_on_the_results": {"notes": ["Where the asymmetry is near 1, Vzz's sign and axis say little.", "The remaining notes are on the crystal's structure and ground state.", "The magnetic order is undecided, since the lowest states are too close to rank with confidence."]}, "run_times": {"this_property": ["r²SCAN single point with electric field gradients (40 atoms, 72 k-points, spin-polarised): 2.4 min on 16 vCPUs (AMD EPYC)."]}}